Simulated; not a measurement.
{"material": "Pm-3m RuAl(100) on P6/mmm YCu₅(10-10)", "family": "joints between two conductors", "design": {"substrate": "YCu5", "film": "RuAl", "fit": 1}, "method": "One abrupt interface between two stoichiometric slabs in vacuum, at 0 K, with the film strained to the substrate. Indices are on the axes of each space group's standard setting. Each crystal was relaxed beforehand in r²SCAN+rVV10 in VASP. The learned potential PET-MAD ranked its faces and endings, and with D3 chose the arrangement, and but for magnetic metals and some other magnets set the film's thinning and inner displacements and each slab's far face, which DFT holds as they are. r²SCAN+rVV10 in our DFT code (PAW, 480 eV, dipole correction) relaxed up to 6 Å on each side of the interface, and the same atoms of each slab alone, for up to three pairs of endings. The values are those of the pair with the highest work of separation less the cost of its two cuts, which is the potential's less what the bare slabs gain in DFT.", "check_against_measurements": {"summary": "The works were compared with published values for 30 pairs. The 6 pairs of solid elements, whose values rest on estimated surface energies, were 0.27 J/m² off (root mean square), but the 24 of a metal on a carbide, nitride or boride, mostly measured as liquid drops and then raised by 28% (the median by which the solid metals' calculated surface energies exceed their liquids' measured surface tensions), were 1.3 J/m² too high on average, and their differences hardly beat predicting none (1.15 against 1.26 J/m²). The work functions of 41 faces, nearly all of elements, were 0.31 eV off, and 0.11 eV too low on average. Works between other compounds, and the distance, are unchecked. About a fifth of the library was added after this comparison: most of its magnets, ordered alloys and semimetals, every crystal of over 24 atoms, and those with Pr, Nd or a noble gas.", "properties": {"work of separation": {"bar": "missed, with an error in a change of 1.18 J/m², against a bar of 0.45 and 1.44 for predicting no change", "least_change_taken_as_resolved": "1.45 J/m²"}, "contact potential": {"bar": "missed, with an error in a change of 0.41 eV, against a bar of 0.30 and 0.82 for predicting no change", "least_change_taken_as_resolved": "0.45 eV"}}}, "warnings": ["Nothing tests how far the two crystals would react in time, or whether this interface could be grown. Other faces, endings or oxygen contents can give very different values."], "substrate": {"formula": "YCu5", "space_group": "P6/mmm", "lattice_lengths_A": [4.995, 4.995, 4.01], "face": "(10-10)", "cells_in_the_ending": 1, "outer_planes_before_relaxing": "YCu, Cu at 1.4 Å, Cu₂ at 2.2 Å, Cu at 2.9 Å", "on_the_relaxed_bare_face": "each element's outermost atom lies at a depth of 0.0 Å for Cu and 0.0 Å for Y", "bare_work_function_eV": 3.41}, "film": {"formula": "RuAl", "space_group": "Pm-3m", "lattice_lengths_A": [2.979, 2.979, 2.979], "face": "(100)", "cells_in_the_ending": 1, "outer_planes_before_relaxing": "Ru, Al at 1.5 Å, Ru at 3.0 Å", "on_the_relaxed_bare_face": "each element's outermost atom lies at a depth of 0.0 Å for Ru and 1.4 Å for Al", "note": "The lattice lengths are the unstrained crystal's, and the bare levels the strained film's.", "bare_work_function_eV": 4.57}, "fit": "7 cells of RuAl(100) on 3 of YCu₅(10-10), with [021] along [1-213], in 60.1 Å² and 110 atoms; the film is strained by +0.8% and −4.0% in the plane and +2.0% along its normal", "values": {"work_of_separation_J_per_m2": 4.04, "shortest_distance_across_A": 2.48, "contact_potential_eV": 1.16}, "standard_errors": {}, "definitions": {"work_of_separation_J_per_m2": "The energy to part the interface into two relaxed slabs, with the film still strained.", "shortest_distance_across_A": "The shortest distance between an atom of the substrate and one of the film.", "contact_potential_eV": "The film's work function less the substrate's, on the bare faces that join."}, "search": ["the learned potential PET-MAD, with D3's dispersion, relaxed 32 placings of 4 pairs of endings, and has a work of separation of 4.38 J/m² for this one", "YCu₅ ends, before relaxing and in one cell of its face, in YCu, Cu at 1.4 Å, Cu₂ at 2.2 Å, Cu at 2.9 Å", "RuAl ends, before relaxing and in one cell of its face, in Ru, Al at 1.5 Å, Ru at 3.0 Å"], "other_endings": ["in the same DFT with YCu₅ ending in Cu, Cu₂ at 0.7 Å, Cu at 1.4 Å, YCu at 2.9 Å, which ranks 0.27 J/m² behind: contact potential +0.21 eV and work of separation 3.76 J/m², with a bare work function of 4.36 eV for YCu₅ and Ru–Cu nearest across (its joined cell's furthest atom, of Cu, moved 0.64 Å)"], "bonding": "shortest distance across 2.48 Å (Ru–Cu, the film's atom first); contacts within 1.17 times their covalent radii and 0.7 Å of both atoms' shortest: Ru–Cu 15.0 per nm² at 2.48–3.21 Å, Ru–Y 16.6 per nm² at 2.59–3.00 Å, Al–Y 5.0 per nm² at 3.27–3.42 Å", "structure": {"cell_A": [[4.01, 4.995, 0.0], [-8.02, 4.995, 0.0], [0.0, 0.0, 38.4]], "symbols": "Cu Cu Cu Cu Y Cu Cu Cu Cu Cu Y Cu Cu Cu Cu Cu Y Cu Cu Cu Cu Cu Y Cu Cu Cu Cu Cu Y Cu Cu Cu Cu Cu Y Cu Cu Cu Cu Cu Y Cu Cu Cu Cu Cu Y Cu Cu Cu Cu Cu Y Cu Al Ru Al Ru Al Ru Al Ru Al Ru Al Ru Al Ru Al Ru Al Ru Al Ru Al Ru Al Ru Al Ru Al Ru Al Ru Al Ru Al Ru Al Ru Al Ru Al Ru Al Ru Al Ru Al Ru Al Ru Al Ru Al Ru Al Ru Al Ru", "substrate_atoms": 54, "positions_from_the_learned_potential_A": [[-4.02, 4.99, 7.37], [-2.01, 6.2, 8.07], [-6.02, 3.79, 8.06], [-4.01, 7.49, 8.55], [-4.02, 5.0, 10.09], [-2.01, 7.49, 10.13], [-4.01, 7.49, 11.56], [-6.02, 3.75, 12.26], [-2.01, 6.24, 12.26], [-4.01, 9.99, 12.98], [-4.03, 7.47, 14.45], [-2.01, 5.0, 14.37], [-4.04, 4.98, 15.89], [-1.99, 6.21, 16.47], [-2.08, 8.64, 16.45], [-3.94, 7.34, 17.4], [-4.74, 4.64, 18.8], [-1.89, 6.76, 18.79], [4.0, 4.99, 7.37], [-6.02, 6.2, 8.07], [2.0, 3.79, 8.06], [-0.0, 2.5, 8.55], [4.0, 5.0, 10.09], [2.0, 2.5, 10.13], [0.0, 2.5, 11.56], [2.01, 3.75, 12.26], [-6.02, 6.24, 12.26], [0.0, 4.99, 12.98], [0.0, 2.51, 14.43], [-6.01, 5.0, 14.39], [0.0, 0.01, 15.82], [-6.06, 6.26, 16.51], [2.07, 3.74, 16.51], [-0.04, 2.66, 17.33], [-0.03, 0.04, 18.81], [-6.01, 7.49, 18.58], [-0.01, 4.99, 7.37], [2.0, 6.2, 8.07], [-2.01, 3.79, 8.06], [-0.0, 7.49, 8.55], [-0.01, 5.0, 10.09], [-2.01, 2.5, 10.13], [-4.01, 2.5, 11.56], [-2.01, 3.75, 12.26], [-2.01, 1.25, 12.26], [-4.01, 4.99, 12.98], [-0.01, 7.49, 14.4], [2.0, 5.0, 14.4], [0.03, 5.0, 15.88], [-1.94, 1.34, 16.48], [-2.02, 3.77, 16.45], [-0.01, 7.48, 17.19], [0.67, 5.28, 18.79], [-2.13, 3.11, 18.73], [-2.33, 3.57, 31.03], [-0.62, 4.64, 29.71], [-2.33, 3.57, 28.16], [-0.62, 4.64, 26.68], [-2.32, 3.57, 25.18], [-0.61, 4.64, 23.66], [-2.41, 3.51, 22.27], [-0.93, 4.47, 20.66], [-5.2, 4.29, 31.03], [-3.48, 5.35, 29.71], [-5.2, 4.28, 28.16], [-3.48, 5.35, 26.68], [-5.19, 4.29, 25.18], [-3.48, 5.36, 23.66], [-5.16, 4.3, 22.05], [-3.22, 5.55, 20.7], [3.97, 5.0, 31.03], [-6.34, 6.07, 29.71], [3.97, 5.0, 28.16], [-6.35, 6.07, 26.68], [3.97, 5.0, 25.19], [-6.35, 6.05, 23.67], [3.97, 5.0, 22.1], [-6.29, 6.19, 20.68], [1.1, 5.71, 31.03], [-1.19, 1.79, 29.71], [1.1, 5.71, 28.16], [-1.19, 1.79, 26.68], [1.09, 5.7, 25.19], [-1.2, 1.74, 23.66], [1.06, 5.67, 22.05], [-1.18, 1.86, 20.66], [-1.76, 6.43, 31.03], [-0.04, 7.49, 29.71], [-1.76, 6.42, 28.16], [-0.04, 7.49, 26.68], [-1.77, 6.42, 25.18], [-0.04, 7.49, 23.71], [-1.67, 6.49, 22.25], [-0.01, 7.49, 20.54], [-4.63, 7.14, 31.03], [-2.91, 8.21, 29.71], [-4.63, 7.14, 28.16], [-2.91, 8.21, 26.68], [-4.62, 7.15, 25.16], [-2.89, 8.25, 23.66], [-4.61, 7.15, 22.26], [-2.93, 8.13, 20.63], [0.53, 2.86, 31.03], [2.25, 3.93, 29.71], [0.53, 2.86, 28.16], [2.25, 3.93, 26.68], [0.53, 2.85, 25.16], [2.25, 3.95, 23.67], [0.51, 2.85, 22.24], [2.22, 3.8, 20.68]], "relaxed_positions_A": [[-4.02, 4.99, 7.37], [-2.01, 6.2, 8.07], [-6.02, 3.79, 8.06], [-4.01, 7.49, 8.55], [-4.02, 5.0, 10.09], [-2.01, 7.49, 10.13], [-4.01, 7.49, 11.56], [-6.02, 3.75, 12.26], [-2.01, 6.24, 12.26], [-4.01, 9.99, 12.98], [-4.01, 7.47, 14.44], [-2.0, 4.99, 14.38], [-4.04, 4.97, 15.9], [-1.99, 6.21, 16.49], [-2.07, 8.65, 16.5], [-3.95, 7.34, 17.37], [-4.68, 4.68, 18.84], [-1.92, 6.88, 18.81], [4.0, 4.99, 7.37], [-6.02, 6.2, 8.07], [2.0, 3.79, 8.06], [-0.0, 2.5, 8.55], [4.0, 5.0, 10.09], [2.0, 2.5, 10.13], [0.0, 2.5, 11.56], [2.01, 3.75, 12.26], [-6.02, 6.24, 12.26], [0.0, 4.99, 12.98], [0.01, 2.51, 14.42], [-6.01, 4.98, 14.4], [0.01, 0.01, 15.82], [-6.06, 6.24, 16.52], [2.08, 3.74, 16.52], [-0.02, 2.64, 17.3], [-0.02, 0.04, 18.77], [-6.0, 7.48, 18.6], [-0.01, 4.99, 7.37], [2.0, 6.2, 8.07], [-2.01, 3.79, 8.06], [-0.0, 7.49, 8.55], [-0.01, 5.0, 10.09], [-2.01, 2.5, 10.13], [-4.01, 2.5, 11.56], [-2.01, 3.75, 12.26], [-2.01, 1.25, 12.26], [-4.01, 4.99, 12.98], [-0.0, 7.49, 14.39], [2.01, 5.01, 14.4], [0.04, 5.0, 15.89], [-1.95, 1.32, 16.52], [-2.02, 3.76, 16.47], [-0.01, 7.47, 17.23], [0.64, 5.23, 18.84], [-2.07, 2.96, 18.73], [-2.35, 3.58, 31.11], [-0.63, 4.65, 29.8], [-2.35, 3.58, 28.24], [-0.63, 4.65, 26.77], [-2.33, 3.58, 25.26], [-0.62, 4.65, 23.73], [-2.43, 3.51, 22.34], [-1.0, 4.46, 20.7], [-5.21, 4.29, 31.11], [-3.49, 5.36, 29.8], [-5.21, 4.29, 28.24], [-3.49, 5.36, 26.77], [-5.2, 4.3, 25.28], [-3.5, 5.35, 23.73], [-5.18, 4.32, 22.06], [-3.23, 5.6, 20.77], [3.96, 5.01, 31.11], [-6.36, 6.07, 29.8], [3.96, 5.0, 28.24], [-6.36, 6.07, 26.77], [3.95, 5.0, 25.29], [-6.37, 6.03, 23.74], [3.97, 5.0, 22.19], [-6.39, 6.28, 20.73], [1.09, 5.72, 31.11], [-1.2, 1.79, 29.8], [1.09, 5.72, 28.24], [-1.2, 1.79, 26.77], [1.08, 5.71, 25.28], [-1.23, 1.73, 23.73], [1.05, 5.66, 22.06], [-1.15, 1.86, 20.75], [-1.77, 6.43, 31.11], [-0.05, 7.5, 29.8], [-1.77, 6.43, 28.24], [-0.06, 7.5, 26.77], [-1.79, 6.43, 25.26], [-0.05, 7.5, 23.78], [-1.67, 6.5, 22.33], [-0.02, 7.49, 20.58], [-4.64, 7.15, 31.11], [-2.92, 8.21, 29.8], [-4.64, 7.14, 28.24], [-2.92, 8.21, 26.77], [-4.64, 7.16, 25.24], [-2.88, 8.27, 23.73], [-4.63, 7.13, 22.38], [-3.0, 8.12, 20.72], [0.52, 2.87, 31.11], [2.24, 3.93, 29.8], [0.52, 2.86, 28.24], [2.24, 3.93, 26.77], [0.52, 2.85, 25.24], [2.24, 3.98, 23.73], [0.49, 2.9, 22.34], [2.32, 3.73, 20.73]], "largest_force_eV_per_A": 0.051}, "run_times": ["structure search with the learned potential PET-MAD and D3 (110 atoms): 209 s on 16 vCPUs (Intel Xeon).", "r²SCAN+rVV10 relaxation of a slab in our DFT code, 5 runs (54 to 110 atoms): 72 to 774 s each on 16 vCPUs (Intel Xeon).", "r²SCAN+rVV10 single point of a slab in our DFT code, 5 runs (54 to 110 atoms): 45 to 690 s each on 16 vCPUs (AMD EPYC, Intel Xeon)."]}